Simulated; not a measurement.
{"formula": "K2NaInBr6", "space_group": "P2_1/c", "property": "spin–orbit splittings at the band edges", "method": {"name": "r²SCAN with spin–orbit coupling", "program": "dft", "known_error": "In our tests on 11 semiconductors with no atom heavier than tellurium, r²SCAN's split-off energies were typically 5% under the measured ones (in Carrier and Wei, arXiv:cond-mat/0403409), while its gaps are usually too narrow, and its spin splittings have had only one test against measurement (Sakano et al., arXiv:1205.3005)."}, "notes": ["The bands, and so the gap, were made self-consistent with spin–orbit coupling, with no atom moved.", "The crystal has an inversion, which with time reversal keeps every level twofold, so no band's spins are split.", "Coordinates of k are in the reciprocal axes of the conventional cell.", "The remaining notes are on the crystal's structure and ground state.", "The gap of a halide in r²SCAN+rVV10 is typically 25 to 35% too narrow, by our tests."], "values": {"r²SCAN_gap_without_the_coupling_eV": 3.21, "r²SCAN_gap_with_the_coupling_eV": 3.11, "valence_top_at": "zone-boundary point k = (0.5, 0, 0)", "conduction_bottom_at": "Γ", "valence_spin_splitting_meV": 0, "valence_spin_splitting_coefficient_α_eV_Å": 0, "conduction_spin_splitting_meV": 0, "conduction_spin_splitting_coefficient_α_eV_Å": 0}, "structure": {"cell": {"a": 7.347, "b": 7.845, "c": 12.915, "beta": 124.24}, "sites": [["K", "4e", 0.2196, 0.0862, 0.7513], ["Na", "2a", 0, 0, 0], ["In", "2d", 0.5, 0, 0.5], ["Br", "4e", 0.1482, 0.1812, 0.4504], ["Br", "4e", 0.2752, 0.7054, 0.4517], ["Br", "4e", 0.3621, 0.0186, 0.2594]], "relaxed_in": "r²SCAN+rVV10", "starting_structure": "a calculated one from the Alexandria database"}, "ground_state": {"method": "r²SCAN+rVV10", "program": "dft", "energy_above_hull_meV_per_atom": 0, "magnetic_order": "none"}, "notes_on_the_results": {"notes": ["Without the coupling, neither edge is a threefold level that lies clear of the other bands, so no split-off energy is given.", "The remaining notes are on the crystal's structure and ground state.", "An estimate puts this formula's other structure higher. It rests on a stored DFT result in the DFT code's r²SCAN, shifted by a fit to the scale of the DFT code's r²SCAN+rVV10. Only the shift depends on a structure that a learned potential relaxed."]}, "run_times": {"this_property": ["r²SCAN single point (20 atoms, 18 k-points): 15 s on 4 vCPUs (Intel Xeon).", "r²SCAN single point (20 atoms, 72 k-points): 13 s on 16 vCPUs (Intel Xeon).", "r²SCAN single point with band energies, 2 runs (20 atoms, 18 k-points): 18 s (bands at 45 k-points) and 34 s (bands at 54 k-points) on 16 vCPUs (Intel Xeon).", "r²SCAN+SOC single point with band energies (20 atoms, 18 k-points, with a search for the band edges over many further k-points): 41 s on 16 vCPUs (Intel Xeon).", "Together these used 29 vCPU-minutes."]}}